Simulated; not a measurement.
{"formula": "NbFeGe", "space_group": "P4/nmm", "property": "optical response and colour of a metal", "method": {"name": "r²SCAN", "program": "dft", "known_error": "In our tests on 21 metals, its reflectance near 633 nm missed the measured one by 4 percentage points in the median, but by 19 to 28 in copper, TiN and AuAl₂, and in an earlier test by 38 in VN."}, "notes": ["The spectrum is that of independent particles, without local fields or spin–orbit coupling. The free electrons' damping isn't calculated, but taken as 0.1 eV. The transitions between bands are smeared by 0.1 eV, and their lifetimes, which would smooth peaks and dips, are left out.", "A reflectance is a flat surface's at normal incidence, and the colour is that of its mirror reflection in daylight. They and ε are means over polarisations. The film is free-standing and has that mean ε, and the sunlight is AM1.5G. The sphere is far smaller than the wavelength, and a value for a range is a mean over photon energy.", "These are the figures of the magnetic order that is given, and can change much with that order. The plasma energy and colour can be far off if the moments are false.", "The lowest plasmon is taken as the first energy at which ε₁ rises through zero with an ε₂ under 2, or under 5 if that zero is sharp. The strongest peak of energy loss can lie far higher. Over 8 eV ε₁ often grazes zero, so the plasmon can be many eV wide, and another zero could have counted. Its energy hasn't been tested against measurement.", "The remaining notes are on the crystal's structure and ground state.", "r²SCAN can give a metal moments that are too large, or that the real one lacks, and can choose the wrong order."], "structure": {"origin_choice": 2, "cell": {"a": 3.586, "c": 6.947}, "sites": [["Nb", "2c", 0.25, 0.25, 0.3661], ["Fe", "2a", 0.75, 0.25, 0], ["Ge", "2c", 0.25, 0.25, 0.7516]], "relaxed_in": "r²SCAN", "starting_structure": "a calculated one from the Alexandria database"}, "values": {"unscreened_plasma_energy_of_free_electrons_eV": 2.59, "least_unscreened_plasma_energy_over_polarisations_eV": 2.38, "polarisation_of_plasmon_and_onset": "across c", "lowest_plasmon_eV": 19.54, "interband_onset_eV": null, "reflectance_percent": {"450 nm": 50, "550 nm": 55, "633 nm": 55, "650 nm": 55}, "permittivity_at_633_nm": {"ε1": 2.4, "ε2": 23}, "interband_ε2": {"0.5 eV": 61, "0.75 eV": 46, "1 eV": 42, "1.25 eV": 40, "1.5 eV": 31, "2 eV": 23, "3 eV": 16, "5 eV": 8.5}, "colour_CIELAB": {"L*": 79, "a*": -1, "b*": 4, "C*": 4}, "sunlight_absorbed_by_an_opaque_piece_percent": 42, "daylight_through_a_10_nm_film_percent": 20, "width_of_hyperbolic_range_eV": 0.0, "absorption_of_a_small_sphere_in_water_um2_per_um3": {"400 to 700 nm": 13, "700 to 1350 nm": 4.0}, "mean_interband_ε2_from_800_to_2500_nm": 43}, "ground_state": {"method": "r²SCAN", "program": "dft", "energy_above_hull_meV_per_atom": 0, "magnetic_order": "antiferromagnetic"}, "notes_on_the_results": {"notes": ["The free electrons' plasma energy is 2.59 eV (2.7 across c and 2.4 along c). The plasmon is given for light polarised across c, where the crystal conducts best. That polarisation's ε₁ first rises through zero at 0.39 eV, but with an ε₂ of 63 that is too damped to count as a plasmon. The lowest zero that is sharp, or has little loss, is the plasmon at 19.54 eV.", "For light polarised across c, the ε₂ of the transitions between bands is already over 1 at 0.3 eV, the lowest energy that is looked at, so no onset is given. A clear window, in which it stays under 1 just above the plasmon, is looked for only where the plasmon lies under 5 eV.", "At 633 nm, by axis, ε is 5.5 + 24i across c and −3.6 + 21i along c. Depending on the polarisation, it reflects 53% across c and 58% along c, a contrast of 5 points.", "The absorption of a small sphere of it in water has no strong, clear peak between 0.5 and 5 eV, but rises to 51 μm² per μm³ by 5 eV. The sphere's plasmon needs ε₁ near −3.5 and a small ε₂.", "From 1.27 eV to 2.52 eV, ε₁ is negative for one polarisation and positive for another, and that is the widest of several such stretches. But to count as hyperbolic it has to be larger in size than ε₂ in both, and no such range is 0.05 eV wide. Within that stretch it comes nearest at 2.08 eV, where ε is 5.7 + 24i across c and −4.9 + 21i along c."]}, "run_times": {"this_property": ["r²SCAN single point with independent-particle optics (12 atoms, 484 k-points, 242-point k-mesh for the optics, 183 bands, k·p interpolation between the k-points, spin-polarised): 33 s on 16 vCPUs (AMD EPYC)."]}}